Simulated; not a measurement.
{"formula": "Ba3Zr2TiO9", "space_group": "P-3m1", "property": "elastic stiffness", "method": {"name": "r²SCAN, from the stresses under strains of about 1% with the atoms relaxed, at 0 K", "program": "dft", "known_error": "In our tests of r²SCAN on semiconductors and insulators without moments, the bulk modulus was typically 6% from the measured one (167 crystals), and the shear modulus 4%, mostly too high (57)."}, "notes": ["The constants are the independent ones, in Voigt's notation, with x along a and y in the plane of a and b.", "The first three moduli are a polycrystal's, as Hill's means of Reuss's and Voigt's bounds, and they give the sound speeds and the Debye temperature. The hydrostatic bulk modulus is a single crystal's, in the limit of zero pressure. The minimum conductivity is Cahill's estimate of what vibrations alone would carry in the same solid fully disordered, at high temperature, and isn't the crystal's.", "An elastically stable crystal can still have unstable vibrations.", "The remaining notes are on the crystal's structure and ground state.", "In a wide-gap oxide of Ti, V, Nb, Ta, Mo or W, the gap in r²SCAN is typically 0 to 15% below the measured edge of absorption, by our tests."], "structure": {"cell": {"a": 5.841, "c": 7.16}, "sites": [["Ba", "1a", 0, 0, 0], ["Ba", "2d", "1/3", "2/3", 0.3361], ["Zr", "2d", "1/3", "2/3", 0.8273], ["Ti", "1b", 0, 0, 0.5], ["O", "3e", 0.5, 0, 0], ["O", "6i", 0.1612, 0.8388, 0.6597]], "relaxed_in": "r²SCAN", "starting_structure": "a calculated one from the Alexandria database"}, "values": {"bulk_modulus_GPa": 168, "shear_modulus_GPa": 105, "young_modulus_GPa": 260, "poisson_ratio": 0.24, "elastically_stable": true, "elastic_constants_GPa": {"C11": 307, "C12": 98.8, "C13": 101, "C33": 303, "C44": 107, "C14": -4.0}, "density_g_per_cm3": 6.17, "hydrostatic_bulk_modulus_GPa": 168, "bulk_modulus_bounds_GPa": [168, 168], "shear_modulus_bounds_GPa": [105, 105], "universal_anisotropy_index": 0.01, "bulk_over_shear_modulus": 1.61, "young_moduli_along_x_y_z_GPa": [258, 258, 253], "linear_compressibilities_along_x_y_z_per_TPa": [1.97, 1.97, 2.0], "longitudinal_sound_speed_km_per_s": 7.06, "transverse_sound_speed_km_per_s": 4.12, "mean_sound_speed_km_per_s": 4.57, "debye_temperature_K": 563, "minimum_lattice_thermal_conductivity_W_per_m_K": 1.5}, "ground_state": {"method": "r²SCAN", "program": "dft", "energy_above_hull_meV_per_atom": 3, "magnetic_order": "none"}, "run_times": {"this_property": ["r²SCAN relaxation in a fixed cell for the elastic constants, 4 runs (15 atoms, 100 k-points): from 11 s (4 steps) to 19 s (5 steps) on 16 vCPUs (AMD EPYC), summing to 58 s."]}}